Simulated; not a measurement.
{"formula": "K6CuSi2O8", "space_group": "P-1", "property": "electronic permittivity and Born charges", "method": {"name": "HSE06 perturbation theory, with the ions held, on the structure from r²SCAN, in its magnetic order", "program": "dft", "known_error": "In our tests of HSE06 on 15 magnetic insulators, beside four in which it gave no value or didn't finish, the electronic permittivity was typically 6% from the measured one, and no crystal's mean error was much over 10%, except in two compounds of Eu, whose values were 20 and 51% too high."}, "notes": ["The indices and the reflectance, at normal incidence, hold well below the gap and above the vibrations, and the polarisability is by Clausius and Mossotti's relation. A single permittivity is a mean over directions, and the single index and the reflectance follow from the mean electronic permittivity. The principal indices are listed lowest first, and the birefringence is their spread.", "Tensors have x along a and y in the plane of a and b, and a Born tensor is that of the atom at its site's listed position, with a row for each direction of the field. An element's sites are numbered in the structure's order.", "The structure's stability wasn't tested in HSE06.", "The remaining notes are on the crystal's structure and ground state.", "r²SCAN can choose the wrong magnetic order, or give one to a crystal that really has none."], "caution": "The crystal's structure or ground state is in some doubt; see the notes after the results.", "values": {"electronic_permittivity": 2.46, "refractive_index": 1.57, "principal_refractive_indices": [1.528, 1.547, 1.627], "birefringence": 0.099, "reflectance_below_the_gap": 0.049, "electronic_polarisability_Å3_per_formula_unit": 22.5, "electronic_permittivity_tensor": [[2.37, -0.07, -0.03], [-0.07, 2.51, 0.12], [-0.03, 0.12, 2.5]], "born_charges_e": [{"site": "K1", "mean": 1.18, "tensor": [[1.17, 0.09, -0.03], [0.08, 1.17, 0.01], [-0.02, -0.05, 1.2]]}, {"site": "K2", "mean": 1.14, "tensor": [[1.28, 0.03, 0.01], [0.05, 1.09, -0.16], [0.01, -0.09, 1.06]]}, {"site": "K3", "mean": 1.18, "tensor": [[1.04, -0.18, 0.08], [-0.17, 1.2, 0], [0.08, 0, 1.31]]}, {"site": "Cu", "mean": 1.36, "tensor": [[0.62, -0.57, 0.02], [-0.58, 1.75, 0.7], [0.02, 0.69, 1.72]]}, {"site": "Si", "mean": 2.59, "tensor": [[2.49, -0.01, -0.38], [-0.07, 2.73, 0.58], [-0.4, 0.56, 2.55]]}, {"site": "O1", "mean": -1.65, "tensor": [[-1.33, 0.34, -0.01], [0.3, -1.78, -0.29], [-0.06, -0.17, -1.86]]}, {"site": "O2", "mean": -1.73, "tensor": [[-1.59, -0.27, -0.04], [-0.33, -2.07, -0.28], [-0.07, -0.33, -1.54]]}, {"site": "O3", "mean": -1.65, "tensor": [[-1.3, 0.32, -0.04], [0.36, -1.78, -0.15], [-0.01, -0.27, -1.87]]}, {"site": "O4", "mean": -1.74, "tensor": [[-2.07, -0.02, 0.39], [0.07, -1.44, -0.06], [0.47, 0.01, -1.71]]}]}, "structure": {"cell": {"a": 6.17, "b": 6.675, "c": 7.499, "alpha": 83.28, "beta": 87.48, "gamma": 69.87}, "sites": [["K", "2i", 0.1996, 0.1953, 0.5255], ["K", "2i", 0.2738, 0.3137, 0.0597], ["K", "2i", 0.3462, 0.6701, 0.3347], ["Cu", "1a", 0, 0, 0], ["Si", "2i", 0.2186, 0.7399, 0.7685], ["O", "2i", 0.0191, 0.0423, 0.2526], ["O", "2i", 0.1677, 0.5318, 0.7144], ["O", "2i", 0.254, 0.7291, 0.9895], ["O", "2i", 0.4363, 0.7754, 0.6579]], "relaxed_in": "r²SCAN", "starting_structure": "a calculated one from the Materials Project"}, "ground_state": {"method": "r²SCAN", "program": "dft", "energy_above_hull_meV_per_atom": 0, "magnetic_order": "antiferromagnetic"}, "notes_on_the_results": {"notes": ["The remaining notes are on the crystal's structure and ground state.", "Without a U, the gap in r²SCAN of a compound with moments on an open d shell can be several times too narrow."]}, "run_times": {"this_property": ["HSE06 single point (34 atoms, 12 k-points, spin-polarised): 50 s on 16 vCPUs (AMD EPYC).", "HSE06 DFPT permittivity and Born charges with their ground state (34 atoms, 12 k-points, further k-points of its own for the field's response, spin-polarised): 11 min on 32 vCPUs (AMD EPYC).", "Together these used 5.9 vCPU-hours."]}}